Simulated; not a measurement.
{"reaction": "[Al(C₂H₃O₂)(H₂O)₅]²⁺ + C₂H₃O₂⁻ ⇌ [Al(C₂H₃O₂)₂(H₂O)₄]⁺ + H₂O", "what": "Binding of C₂H₃O₂⁻, to give Al(III) with 2 × acetate, at a net charge of +1", "ligand": {"name": "acetate", "as_a_neutral_molecule": "C₂H₄O₂", "SMILES_without_its_movable_protons,_and_with_its_donors_numbered": "[O-:1]C(C)=[O:2]"}, "about": "An equilibrium in water at 25 °C and infinite dilution, of the sort that decides what wet etches, cleans and polishes dissolve and keep in solution. A complex here has one central atom, and is given in its lowest form found, with whatever number of bound waters that has. Ions and ligands are crossed to fill series, so many of these species would really precipitate, polymerise or react further, or form too slowly to be seen, and none of that is considered.", "series": ["Binding of C₂H₃O₂⁻, to give M(III) with 2 × acetate, at a net charge of +1", "Binding of L, with a charge of −1, to give Al(III) with 2 × L, at a net charge of +1", "Binding of C₂H₃O₂⁻, to give Al(III) with n × acetate, at a net charge of +3 − n"], "method": {"solvent": "There are two models of the water, both inside a continuum. The fuller one gives each solute 12 explicit outer waters, beyond any that are bound to its centre. The other has no outer waters. The continuum has no hydrogen bonds, and hydrates small or highly charged ions too weakly, so without outer waters a reaction that neutralises charge is often too favourable by many powers of ten.", "structures": "The learned potential OrbMol-v2, with a cheap continuum and corrections from DFT, searched the number of bound waters, the donors, the protons' places, the shape and the conformation. The lowest forms were then relaxed in B3LYP-D4 by PySCF, in C-PCM water with SMD's radii, with def2-SVP on H to F, def2-TZVP on heavier atoms (less the main groups' f functions), and diffuse functions on N, chalcogens and halogens. They were ranked by their free energy in ωB97M-V, the main method, less 8 kJ/mol for each bound water, which is our estimate of its gain from outer waters. The lowest was given outer waters, as were any close second and any likely form with one or two more bound waters, which may last only among outer ones. The lowest of those was then taken, by that method and the potential's vibrations, or by DFT's own where those were in doubt. It's used in every method. The model with no outer waters uses the form from which that cluster was begun, which needn't be its own lowest. Except under its clusters, a species is described below as it is with no outer waters.", "outer_waters": "The learned potential searched about 250 arrangements of the outer waters on that form, and B3LYP-D4 relaxed the whole of the likeliest cluster in which the solute keeps its protons and ligands. Its vibrations are from one-sided differences of DFT's forces, less the potential's estimate of their anharmonic error. A solute X has the chemical potential of X(H₂O)₁₂, less that of (H₂O)₁₂ at a twelfth of the liquid's concentration. One minimum so stands for the liquid's many arrangements. Bound waters may come off as it relaxes, which leaves more than 12 outer ones, and those further ones are subtracted at water's own chemical potential. The solute's conformation isn't searched again among the waters, so it may keep an inner hydrogen bond that they would really open. A free ligand, or an ion with only water's ligands, usually has the mean of two or three independent searches. Any CCSD(T) value with outer waters is ωB97M-V's, plus what CCSD(T) changes in the reaction without them, in which each proton is for this counted as H₃O⁺ less H₂O. There is none if a species has another form among the waters.", "free_energies": "All methods share the terms for nuclear motion: a rigid rotor with B3LYP-D4's unscaled harmonic vibrations, from differences of its forces, with Grimme's free-rotor entropy for modes under about 100 cm⁻¹. Small imaginary wavenumbers, which waters' nearly free turns often give, count as real. The terms include the spin's multiplicity and the symmetry number, which for a complex and its clusters is that of its donors on the nearest ideal polyhedron, halved if it's chiral and its ligand isn't. A linear complex has the whole molecule's, if that is larger. Other forms, conformers and orbital degeneracy aren't counted. Solutes are at 1 mol/L, and water is the pure liquid.", "energies": "Final energies are single points by PySCF, in the def2-TZVPD basis with density fitting, in SMD's continuum of water at 25 °C, with SMD18's radii for Br and I and at least 2 Å for each metal. Elements past Kr have def2's scalar-relativistic core potentials, and there is no other relativity, no spin–orbit coupling and no counterpoise correction. The second continuum is C-PCM, with 1.2 times the van der Waals radii (1.32 Å for H, and at least 2.4 Å for metals) and no surface tensions. The values in a vacuum are on the same structures. There most ions with two or more negative charges don't bind their last electrons, which only the basis holds in. CCSD(T) is a composite estimate of its basis limit in a vacuum, with ωB97M-V's solvation energy added: Hartree–Fock in quadruple zeta, MP2's correlation extrapolated from triple and quadruple zeta (both by PySCF), and Psi4's DLPNO-CCSD(T) less its local MP2 in triple zeta, with its normal cut-offs, but for a tight one on pairs and looser ones on triples. The bases are jun-cc-pV(n+d)Z for H, B to F and Al to Cl, cc-pwCVnZ for the d block, and aug-cc-pwCVnZ less its highest diffuse shell for the heavier p block, with core potentials from Cu on. The d block's outer cores and the heavier p block's d shells are correlated, and other cores are frozen. On 14 small reactions of ours, the local approximation was 0.014 eV (0.6% of their mean size) from canonical CCSD(T) on average, and at most 0.04 eV (3%), and bound every complex a little too weakly.", "water": "With outer waters, a water molecule's chemical potential is the step from (H₂O)₁₂ to (H₂O)₁₃, by the means of about 16 searches of each. Without them, it's that of one molecule in the continuum, at 55.34 mol/L.", "properties": "Charges, spins and Wiberg's bond orders are of ωB97M-V's orbitals in SMD, in intrinsic atomic orbitals that are built on the free atoms' Hartree–Fock orbitals. The frontier levels are that calculation's too, where the lowest empty one is often a diffuse state, and the dipole is about the centre of mass.", "tests": "Of 464 species that were searched again with twice the starts, 13 came out over 14 kJ/mol lower with outer waters, which is 2.5 powers of ten in a constant, and 13 as much higher. The largest fall was 25 kJ/mol. Of 925 searches of outer waters on ions that had several, 1 ended over 25 kJ/mol above their middle one, or the lower of two. Such a stray is left out, but wouldn't be noticed in a complex with a ligand, which nearly always has only one. In 189 reactions with no outer waters, ωB97M-V/def2-QZVPPD was 2.9 kJ/mol from the main method on average (4.2% of their free energies' mean size). In 189 reactions with no outer waters, ωB97M-V by Psi4 was 0.9 kJ/mol from the main method on average (1.3% of their free energies' mean size).", "runs": "The runs below include those on rival forms, whose warnings needn't apply to the forms that are used."}, "results": [{"model": "with 12 outer waters", "equation": "[Al(C₂H₃O₂)(H₂O)₅]²⁺ + C₂H₃O₂⁻ ⇌ [Al(C₂H₃O₂)₂(H₂O)₄]⁺ + H₂O", "known_error": "Against 553 binding constants that were measured, or follow from measured constants, ωB97M-V's values with 12 outer waters were 2.5 powers of ten off on average (50% of their mean size), with a mean error of +1.8. The other methods' average misses were: PBE0-D3(BJ) 3.3, r²SCAN-D4 2.9, CCSD(T) 2.5 (on 131). Between like-charged cases that differ only in the ion or the ligand, the 2741 changes were off by 67% of their measured mean size, and 92% of the 1754 of a power of ten or more had the right sign. Within one oxidation state, the 2708 changes were off by 67% of their measured mean size, and 92% of the 1736 of a power of ten or more had the right sign. The check of ωB97M-V, whose marks were 2 powers of ten, 50% and 85%, was missed. For the 270 with a ligand that we class, like this one, as binding by one donor, the mean error was +0.3, with a standard deviation of 1.9. For the 137 with this case's charges, the mean error was +1.3, with a standard deviation of 2.0. For the 10 with this ion, the mean error was +3.8, with a standard deviation of 4.7. For the 17 with this ligand, the mean error was +0.6, with a standard deviation of 1.3.", "scatter": "Independent searches of one solute's outer waters scatter by about 6 kJ/mol, which here is a standard deviation of about 1.5 in the value.", "log₁₀ K of binding": {"ωB97M-V": 1.2, "PBE0-D3(BJ)": 2.1, "r²SCAN-D4": 0.9, "CCSD(T)": 1.6}, "agreement": "The 4 methods agree in sign, and span 1.2, or 100% of ωB97M-V's value. They share the structures and the model of the water, whose errors aren't in that spread."}, {"model": "with no outer waters", "equation": "[Al(C₂H₃O₂)(H₂O)₅]²⁺ + C₂H₃O₂⁻ ⇌ [Al(C₂H₃O₂)₂(H₂O)₄]⁺ + H₂O", "known_error": "Against 553 binding constants that were measured, or follow from measured constants, ωB97M-V's values with no outer waters were 9.3 powers of ten off on average (185% of their mean size), with a mean error of +9.3. The other methods' average misses were: PBE0-D3(BJ) 10.0, r²SCAN-D4 10.1, LC-ωPBE-D3(BJ) 10.4, CCSD(T) 9.1 (on 188). Between like-charged cases that differ only in the ion or the ligand, the 2741 changes were off by 121% of their measured mean size, and 93% of the 1754 of a power of ten or more had the right sign. Within one oxidation state, the 2708 changes were off by 120% of their measured mean size, and 93% of the 1736 of a power of ten or more had the right sign. The check of ωB97M-V, whose marks were 2 powers of ten, 50% and 85%, was missed. For the 270 with a ligand that we class, like this one, as binding by one donor, the mean error was +6.9, with a standard deviation of 5.1. For the 137 with this case's charges, the mean error was +7.7, with a standard deviation of 4.2. For the 10 with this ion, the mean error was +20.4, with a standard deviation of 11.9. For the 17 with this ligand, the mean error was +5.8, with a standard deviation of 2.4.", "log₁₀ K of binding": {"ωB97M-V": 10.6, "PBE0-D3(BJ)": 10.9, "r²SCAN-D4": 11.1, "LC-ωPBE-D3(BJ)": 10.6, "CCSD(T)": 11.0}, "agreement": "The 5 methods agree in sign, and span 0.5, or 5% of ωB97M-V's value. They share the structures and the model of the water, whose errors aren't in that spread.", "in_another_continuum": {"ωB97M-V in C-PCM": 18.0}}], "free_energy's_parts_kJ_per_mol": {"ωB97M-V energy in a vacuum": -973.6, "ωB97M-V SMD solvation": 887.1, "B3LYP-D4 nuclear motion, with spin and symmetry": 26.0, "total with no outer waters": -60.5, "ωB97M-V change to the model with outer waters": 53.6, "total with 12 outer waters": -6.9}, "species": [{"species": "[Al(C₂H₃O₂)(H₂O)₅]²⁺", "spin": "singlet", "coordination_number": 6, "shape": "octahedral", "opposite_each_other": ["H₂O and H₂O", "H₂O and H₂O", "H₂O and carboxyl O of C₂H₃O₂"], "bonds_to_the_centre": [{"donor": "carboxyl O of C₂H₃O₂", "B3LYP-D4_lengths_Å": [1.843], "ωB97M-V_bond_orders": [0.46]}, {"donor": "H₂O", "B3LYP-D4_lengths_Å": [1.891, 1.911, 1.927, 1.934, 1.938], "ωB97M-V_bond_orders": [0.39, 0.37, 0.35, 0.35, 0.36]}], "ωB97M-V_charges_e": {"Al": 1.54, "C₂H₃O₂": -0.56, "H₂O, on average": 0.2}, "most_positive_proton": {"on": "O", "ωB97M-V_charge_e": 0.458, "B3LYP-D4_bond_length_Å": 0.972}, "ωB97M-V_levels_eV": {"highest filled": -10.864, "lowest empty": 0.312}, "ωB97M-V_dipole_D": 13.37, "ωB97M-V_SMD_solvation_energy_kJ_per_mol": -943.8, "CCSD_T1_diagnostic": 0.0115, "B3LYP-D4_zero_point_energy_kJ_per_mol": 468.3, "symmetry_number": 4, "searched": {"relaxations by the learned potential": 528, "constitutions ranked by DFT": 30, "forms that DFT began to relax": 9}, "its_clusters_with_outer_waters": [{"hydrogen_bonds_given_to_the_outer_waters": 9, "hydrogen_bonds_taken_from_them": 2, "ωB97M-V_charge_on_them_e": 0.75, "B3LYP-D4_bonds_to_the_centre_Å": {"carboxyl O of C₂H₃O₂": [1.911], "H₂O": [1.893, 1.901, 1.905, 1.913, 1.924]}, "ωB97M-V_chemical_potential_less_that_with_no_outer_waters_kJ_per_mol": -67.5}]}, {"species": "C₂H₃O₂⁻", "spin": "singlet", "ωB97M-V_most_negative_donor's_charge_e": -0.8, "ωB97M-V_levels_eV": {"highest filled": -9.431, "lowest empty": 1.207}, "ωB97M-V_dipole_D": 5.56, "ωB97M-V_SMD_solvation_energy_kJ_per_mol": -301.2, "CCSD_T1_diagnostic": 0.0168, "B3LYP-D4_zero_point_energy_kJ_per_mol": 126.5, "symmetry_number": 1, "searched": {"relaxations by the learned potential": 132, "constitutions ranked by DFT": 1, "forms that DFT began to relax": 1}, "its_clusters_with_outer_waters": [{"hydrogen_bonds_given_to_the_outer_waters": 0, "hydrogen_bonds_taken_from_them": 5, "ωB97M-V_charge_on_them_e": -0.38, "ωB97M-V_chemical_potential_less_that_with_no_outer_waters_kJ_per_mol": -10.3}, {"hydrogen_bonds_given_to_the_outer_waters": 0, "hydrogen_bonds_taken_from_them": 6, "ωB97M-V_charge_on_them_e": -0.39, "ωB97M-V_chemical_potential_less_that_with_no_outer_waters_kJ_per_mol": -15.6}, {"hydrogen_bonds_given_to_the_outer_waters": 0, "hydrogen_bonds_taken_from_them": 5, "ωB97M-V_charge_on_them_e": -0.39, "ωB97M-V_chemical_potential_less_that_with_no_outer_waters_kJ_per_mol": -14.6}]}, {"species": "[Al(C₂H₃O₂)₂(H₂O)₄]⁺", "spin": "singlet", "coordination_number": 6, "shape": "octahedral", "opposite_each_other": ["H₂O and H₂O", "H₂O and H₂O", "carboxyl O of C₂H₃O₂ and carboxyl O of C₂H₃O₂"], "bonds_to_the_centre": [{"donor": "carboxyl O of C₂H₃O₂", "B3LYP-D4_lengths_Å": [1.85, 1.851], "ωB97M-V_bond_orders": [0.45, 0.45]}, {"donor": "H₂O", "B3LYP-D4_lengths_Å": [1.927, 1.927, 1.954, 1.956], "ωB97M-V_bond_orders": [0.36, 0.36, 0.35, 0.34]}], "ωB97M-V_charges_e": {"Al": 1.49, "C₂H₃O₂, on average": -0.57, "H₂O, on average": 0.16}, "most_positive_proton": {"on": "O", "ωB97M-V_charge_e": 0.45, "B3LYP-D4_bond_length_Å": 0.972}, "ωB97M-V_levels_eV": {"highest filled": -10.676, "lowest empty": 0.435}, "ωB97M-V_dipole_D": 12.7, "ωB97M-V_SMD_solvation_energy_kJ_per_mol": -327.1, "CCSD_T1_diagnostic": 0.0131, "B3LYP-D4_zero_point_energy_kJ_per_mol": 537.8, "symmetry_number": 8, "searched": {"relaxations by the learned potential": 660, "constitutions ranked by DFT": 54, "forms that DFT began to relax": 9}, "other_forms": [{"form": "[Al(C₂H₃O₂)₂(H₂O)₃]⁺", "spin": "singlet", "shape": "octahedral", "donors": {"carboxyl O of C₂H₃O₂": 3, "H₂O": 3}, "free_energy_above_it_with_no_outer_waters_kJ_per_mol": {"ωB97M-V": 6.0, "PBE0-D3(BJ)": 10.0, "r²SCAN-D4": 12.2, "LC-ωPBE-D3(BJ)": 5.2}}], "B3LYP-D4_harmonic_wavenumbers_cm⁻¹": "37 39 48 54 75 79 132 151 156 162 167 191 215 230 237 247 281 292 300 302 319 388 396 415 416 426 440 507 513 548 594 616 618 674 677 690 724 744 754 940 946 1027 1031 1048 1048 1051 1065 1340 1341 1405 1406 1422 1423 1436 1437 1560 1568 1582 1591 1626 1627 2888 2897 3047 3047 3128 3128 3172 3172 3735 3739 3785 3786 3808 3810", "B3LYP-D4_atoms_Å": "Al 0.000 0.000 0.000; O 1.821 0.051 -0.327; C 2.599 -0.601 -1.131; C 4.051 -0.214 -1.090; O 2.187 -1.494 -1.900; H 4.147 0.848 -1.366; H 4.647 -0.832 -1.772; H 4.427 -0.318 -0.060; O -1.774 -0.043 0.521; C -2.852 0.497 0.053; C -4.122 0.162 0.785; O -2.856 1.253 -0.941; H -4.990 0.640 0.316; H -4.255 -0.931 0.800; H -4.031 0.493 1.831; O -0.345 1.238 -1.435; O 0.296 1.489 1.229; O -0.287 -1.432 -1.256; O 0.327 -1.295 1.429; H -1.343 1.420 -1.418; H 0.118 2.092 -1.412; H 1.192 1.643 1.575; H -0.323 1.617 1.968; H 0.624 -1.650 -1.650; H -0.669 -2.256 -0.913; H -0.309 -1.358 2.161; H 1.217 -1.341 1.817", "its_clusters_with_outer_waters": [{"hydrogen_bonds_given_to_the_outer_waters": 6, "hydrogen_bonds_taken_from_them": 5, "ωB97M-V_charge_on_them_e": 0.37, "B3LYP-D4_bonds_to_the_centre_Å": {"carboxyl O of C₂H₃O₂": [1.884, 1.892], "H₂O": [1.912, 1.916, 1.937, 1.941]}, "ωB97M-V_chemical_potential_less_that_with_no_outer_waters_kJ_per_mol": -36.5}], "the_first_cluster's_B3LYP-D4_atoms_Å": "Al 0.000 0.000 0.000; O 1.813 -0.249 -0.479; C 2.349 -0.628 -1.589; C 3.823 -0.370 -1.730; O 1.691 -1.168 -2.506; H 3.982 0.719 -1.769; H 4.227 -0.833 -2.638; H 4.352 -0.746 -0.841; O -1.767 0.270 0.594; C -2.740 1.010 0.188; C -3.949 1.063 1.080; O -2.694 1.681 -0.870; H -4.789 1.567 0.586; H -4.237 0.048 1.391; H -3.676 1.621 1.991; O -0.224 1.177 -1.495; O 0.587 1.414 1.145; O -0.587 -1.410 -1.198; O 0.231 -1.279 1.436; H -1.143 1.563 -1.466; H 0.449 1.881 -1.711; H 1.458 1.836 0.909; H -0.036 2.183 1.311; H 0.136 -1.495 -1.878; H -0.711 -2.309 -0.789; H -0.379 -1.142 2.230; H 1.164 -1.323 1.779; O 3.097 2.125 -4.241; H 2.839 1.229 -4.579; H 2.994 2.722 -4.998; O -0.812 3.607 1.626; H -0.026 4.209 1.641; H -1.403 3.941 0.906; O 1.675 2.935 -2.112; H 2.186 2.639 -2.916; H 1.351 3.825 -2.319; O 1.536 5.016 1.563; H 2.087 4.285 1.198; H 1.921 5.219 2.428; O -1.532 -0.808 3.297; H -1.180 -0.109 3.909; H -2.034 -0.318 2.622; O -2.028 3.235 4.020; H -1.956 4.049 4.540; H -1.602 3.443 3.148; O -0.700 -3.679 0.231; H -0.368 -3.087 0.935; H -1.580 -3.958 0.527; O -2.477 4.399 -0.410; H -2.728 3.483 -0.660; H -3.297 4.811 -0.100; O 2.728 2.817 0.376; H 3.641 2.497 0.414; H 2.487 2.876 -0.584; O -0.567 1.132 4.938; H 0.359 1.316 4.719; H -1.065 1.939 4.644; O 2.431 -0.412 -5.036; H 2.151 -0.781 -4.164; H 1.637 -0.446 -5.590; O 2.863 -1.168 1.961; H 2.876 -0.685 1.111; H 3.099 -0.507 2.630"}], "run_times": ["a search by a learned potential (OrbMol-v2, with a cheap continuum), with single points by B3LYP-D4 in C-PCM water in PySCF, 3 runs (3 to 23 atoms): 18 to 352 s each on 8 vCPUs (AMD EPYC, Intel Xeon).", "relaxation of the likeliest forms by B3LYP-D4 in C-PCM water, in PySCF, 3 runs (23 to 27 atoms): 360 to 769 s each on 8 vCPUs (AMD EPYC).", "a search by a learned potential (OrbMol-v2, with a cheap continuum), with single points and forces by B3LYP-D4 in C-PCM water in PySCF, 2 runs (23 to 26 atoms): 428 to 677 s each on 8 vCPUs (AMD EPYC, Intel Xeon).", "relaxation of the likeliest forms by B3LYP-D4 in C-PCM water, in PySCF, 2 runs (3 to 7 atoms): 17 to 29 s each on 4 vCPUs (AMD EPYC).", "vibrations by B3LYP-D4 in C-PCM water, in PySCF, 2 runs (3 to 7 atoms): 5 to 31 s each on 4 vCPUs (AMD EPYC).", "def2-TZVPD single points in PySCF, in four functionals in SMD water, and in ωB97M-V also in C-PCM and a vacuum, 10 runs (3 to 27 atoms): 11 to 1,236 s each on 4 vCPUs (AMD EPYC, Intel Xeon).", "vibrations by B3LYP-D4 in C-PCM water, in PySCF, 3 runs (23 to 27 atoms): 460 to 1,125 s each on 16 vCPUs (AMD EPYC, Intel Xeon).", "a search of outer waters by a learned potential (OrbMol-v2, with a cheap continuum), 5 runs (43 to 63 atoms): 577 to 1,574 s each on 32 vCPUs (AMD EPYC).", "relaxation with outer waters by B3LYP-D4 in C-PCM water, in PySCF, 4 runs (43 to 59 atoms): 378 to 1,001 s each on 16 vCPUs (AMD EPYC).", "vibrations with outer waters by B3LYP-D4 in C-PCM water, in PySCF, 9 runs (43 to 63 atoms): 1,061 to 4,345 s each on 32 vCPUs (AMD EPYC, Intel Xeon).", "def2-TZVPD single points in PySCF, in three functionals in SMD water, 2 runs (59 to 63 atoms): 845 to 980 s each on 32 vCPUs (AMD EPYC).", "def2-TZVPD single points in PySCF, in three functionals in SMD water, 3 runs (43 atoms): 897 to 1,159 s each on 8 vCPUs (AMD EPYC).", "a search by a learned potential (OrbMol-v2, with a cheap continuum), with single points by B3LYP-D4 in C-PCM water in PySCF (27 atoms): 610 s on 16 vCPUs (AMD EPYC).", "a search by a learned potential (OrbMol-v2, with a cheap continuum), with single points and forces by B3LYP-D4 in C-PCM water in PySCF, 2 runs (27 to 30 atoms): 460 to 531 s each on 16 vCPUs (AMD EPYC, Intel Xeon).", "relaxation with outer waters by B3LYP-D4 in C-PCM water, in PySCF (63 atoms): 843 s on 32 vCPUs (AMD EPYC)."]}